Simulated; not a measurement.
{"formula": "Cu2MgSiTeSe3", "space_group": "Cm", "property": "point defect", "of": {"defect": "Cu vacancy"}, "method": {"name": "r²SCAN supercell at one k-point, searched from several starting structures in PBEsol, corrected for its size, and set against HSE06's band edges", "program": "VASP 6.6.1, with our DFT code for the band edges and the permittivity, and pydefect 0.10.1 for the correction"}, "notes": ["Charges from +1 to −1 were calculated, in a supercell of 48 atoms whose images lie 10.7 Å apart. There, at one mean-value k-point, away from Γ, VASP relaxed six defect structures with PBEsol, and then, with r²SCAN, the best at each charge that the defect held. A relaxation stops, often at its first step in the second functional, once it is predicted to gain under 4 meV more in the first or 8 meV in the second, and that gain is counted. One that runs out of steps may have up to 50 meV left. The size correction (after Kumagai and Oba) uses a static permittivity of 9.5 to 10.0 by axis.", "The remaining notes are on the crystal's structure and ground state.", "r²SCAN puts Cu's and Ag's filled d levels too high, so such a compound's gap is typically 0.6 to 1.1 eV too narrow, and can close."], "caution": "Some of these results are doubtful; see the notes after them.", "values": {"host_band_gap_eV": 1.78, "stable_charges": [0, -1], "transition_levels": [{"charges": "0/-1", "above_valence_band_eV": 0.08, "below_conduction_band_eV": 1.7, "kind": "shallow acceptor"}], "formation_energy_with_fermi_level_at_valence_band_top_eV": {"0": 0.81, "-1": 0.89}, "formation_energy_with_fermi_level_in_mid_gap_eV": 0.0, "growth_for_these_energies": {"favours_the_defect": "most", "chemical_potentials_from_elements_at_0_K_eV": {"Cu": -0.02}, "in_equilibrium_with": ["the phases into which the crystal would decompose, in its place", "solid Cu₄Si from our own calculations", "solid Cu₃SiSe₄ from OQMD", "solid SiSe₂ (structure by analogy)"]}}, "structure": {"cell": {"a": 8.221, "b": 8.182, "c": 6.846, "beta": 125.95}, "sites": [["Cu", "4b", 0, 0.2374, 0], ["Mg", "2a", 0.4959, 0, 0.4671], ["Si", "2a", 0.9797, 0, 0.4823], ["Te", "2a", 0.3571, 0, 0.7535], ["Se", "2a", 0.885, 0, 0.7397], ["Se", "4b", 0.3611, 0.2746, 0.2292]], "relaxed_in": "r²SCAN", "starting_structure": "a calculated one from the Open Quantum Materials Database"}, "ground_state": {"method": "r²SCAN", "program": "our DFT code", "energy_above_hull_meV_per_atom": 49, "magnetic_order": "none"}, "notes_on_the_results": {"notes": ["Aligned by the mean electrostatic potential, HSE06's valence-band top lies 0.58 eV below r²SCAN's, and its conduction-band bottom 0.08 eV above r²SCAN's, whose gap is 1.12 eV with the supercell's settings. These values leave out spin–orbit coupling, which narrows the ground state's gap by 0.04 eV. Unless it is said below, a deep level stays put while those edges move, so its depth changes by that edge's shift.", "The level (0/−1) is shallow: no deeper state of its hole was found by a search that began in PBEsol, and a hydrogen-like model with a calculated band mass of 0.56 free-electron masses binds it by roughly 0.08 eV.", "At a charge of −1, its 3 nearest Se (at first 2.42 Å away) move about 0.1 Å inwards, and its nearest Te (at first 2.55 Å away) moves about 0.2 Å inwards.", "These energies put the crystal 49 meV per atom above its competing phases of other formulas, so it is taken as level with them, which narrows the chemical potentials' range or fixes them.", "With the Fermi level less than 0.88 eV below the conduction-band bottom its energy is below zero, so it would form until it had pushed the Fermi level back."], "on_the_method": {"known_error": "This sort of defect wasn't checked systematically, but donors' levels deeper than 0.1 eV were 0.4 eV from measured ones on average, and anion vacancies' 0.6 eV; formation energies were 0.5 eV off for Schottky and Frenkel pairs, nearly all in halides, and a like calculation of neutral oxygen vacancies was 0.8 eV off."}}, "run_times": {"this_property": ["Our DFT code, r²SCAN single point (8 atoms, 60 k-points): 10 s on 4 vCPUs (AMD EPYC).", "Our DFT code, HSE06 single point with band energies (8 atoms, 75 k-points, bands at 4 k-points): 1.7 min on 16 vCPUs (AMD EPYC).", "Our DFT code, r²SCAN single point with band energies (8 atoms, 5×5×5 k-mesh, bands at 4 k-points): 16 s on 4 vCPUs (AMD EPYC).", "Our DFT code, r²SCAN DFPT Γ-point phonons, permittivity and Born charges with their ground state (8 atoms, 128 k-points, 432-point k-mesh for the density and further k-points of its own for the field's response): 2.3 min on 16 vCPUs (AMD EPYC).", "pydefect, finite-size charge corrections, 5 runs: 3 to 5 s each on 4 vCPUs (Intel Xeon), summing to 19 s.", "Its runs, timed or not, include those on the perfect crystal, and any on an element, but not those behind its hull of competing phases."]}}